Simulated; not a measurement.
{"formula": "PdAg6Au2", "space_group": "C2/m", "property": "plasma frequency and Fermi velocity", "method": {"name": "r²SCAN", "program": "The DFT code and BoltzTraP2 26.3.1", "known_error": "In our tests on 28 metals, its plasma frequencies missed the measured ones by 13% in the median and were mostly too high, most of all in the magnets Fe and FeSn, at 1.7 and 2.6 times the measured."}, "notes": ["BoltzTraP2 interpolated the bands from 7553 irreducible k-points. The sums over the Fermi surface are at 300 K, without spin–orbit coupling. The plasma frequency is Drude's, unscreened. All electrons are taken to have one mean free path λ, which isn't calculated. Correlations that make electrons heavier are left out."], "structure": {"cell": {"a": 7.708, "b": 4.753, "c": 8.477, "beta": 95.8}, "sites": [["Pd", "2a", 0, 0, 0], ["Ag", "4i", 0.0008, 0, 0.3302], ["Ag", "4i", 0.3329, 0, 0.8918], ["Ag", "4i", 0.3335, 0, 0.2189], ["Au", "4i", 0.3331, 0, 0.5571]], "relaxed_in": "r²SCAN", "starting_structure": "a calculated one from the Alexandria database"}, "values": {"plasma_frequency_eV": 7.54, "rms_fermi_velocity_1e5_m_per_s": 12.1, "resistivity_times_mean_free_path_1e-16_ohm_m2": 10.6, "lowest_plasma_frequency_eV": 7.35, "highest_plasma_frequency_eV": 7.68, "resistivity_times_mean_free_path_along_best_axis_1e-16_ohm_m2": 10.3, "resistivity_times_mean_free_path_along_worst_axis_1e-16_ohm_m2": 11.2}, "ground_state": {"method": "r²SCAN", "program": "dft", "energy_above_hull_meV_per_atom": 45, "magnetic_order": "none"}, "notes_on_the_results": {"notes": ["The plasma frequency is 7.68 eV along b, 7.59 at 17° from the normal to the bc plane and 7.35 at 17° from c, with a root mean square of 7.54. On their own k-mesh, these sums have 0.26 states per eV and atom at the Fermi level.", "The resistivity times λ is 10.3 × 10⁻¹⁶ Ω m² along b, 10.4 at 22° from the normal to the bc plane and 11.2 at 18° from [10−1], with a harmonic mean of 10.6."]}, "run_times": {"this_property": ["r²SCAN single point with band energies, 18 runs (9 atoms, 300 k-points): from 9 s (bands at 320 k-points) to 2.4 min (bands at 944 k-points) on 16 vCPUs, summing to 10 min.", "BoltzTraP2, band interpolation and Boltzmann transport, 4 runs (9 atoms, 5 bands): from 12 s (141 irreducible k-points) to 45 s (2,684 irreducible k-points) on 4 vCPUs (Intel Xeon), summing to 88 s.", "BoltzTraP2, band interpolation and Boltzmann transport (9 atoms, 5 bands, 7,553 irreducible k-points): 2.6 min on 32 vCPUs (AMD EPYC).", "Together these used 4.2 vCPU-hours."]}}